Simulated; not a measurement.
{"formula": "YHgTl", "space_group": "P-3m1", "property": "relaxed structure and formation energy", "method": {"name": "r²SCAN", "program": "our DFT code", "known_error": "On alloys and other crystals with few anions or none in our tests, it missed measured formation enthalpies by 0.05 eV per atom and volumes by 1.5% on average. Its competing phases and elements may have used any of our builds. Put on one zero, their energies agreed within 0.13 meV per atom in nine of ten, but about one magnetic run in fifty ended in another state."}, "notes": ["The values with spin–orbit coupling rest on a further run, with no atom moved. All the others leave it out. In our tests on six compounds, our DFT code and VASP differed by 0.01 eV per atom on average in the coupling's effect on the formation energy.", "The hull is built from a list of measured and predicted phases of these elements, in the same method. Most of those were relaxed by a learned potential and then loosely by DFT, which in a few left the potential's cell as it was.", "In our tests the cohesive energies of 22 transition metals missed by 0.4 eV per atom on average, and a compound carries its elements' errors in proportion.", "Without spin–orbit coupling, which lowers free atoms of Tl, Pb, Bi and Po, the cohesive energy is too high.", "The states at the Fermi level are averaged over about 0.1 eV.", "Our list of phases has no other structure of this formula, so none was compared."], "values": {"formation_energy_eV_per_atom": -0.431, "energy_above_hull_meV_per_atom": 14, "cohesive_energy_eV_per_atom": 2.65, "band_gap_eV": 0.0, "states_at_fermi_level_per_eV_per_atom": 0.17, "unenhanced_sommerfeld_coefficient_mJ_per_K2_per_mol_of_atoms": 0.41, "density_g_per_cm3": 10.61, "volume_Å3_per_atom": 25.77, "magnetic_order": "none", "formation_energy_with_spin_orbit_eV_per_atom": -0.502, "band_gap_with_spin_orbit_eV": 0.0, "states_at_fermi_level_with_spin_orbit_per_eV_per_atom": 0.18, "dimensions_of_bonding": 3, "is_polar": false, "nearest_neighbours_Å": {"Hg–Hg": 2.82, "Tl–Tl": 2.97, "Y–Tl": 3.18}, "neighbours": {"Y": "6 Tl (3 at 3.18 and 3 at 3.79 Å), 6 Hg (3 at 3.20 and 3 at 3.42 Å) and 1 Y at 3.55 Å", "Hg": "3 Hg at 2.82 Å, 1 Tl at 3.11 Å and 6 Y (3 at 3.20 and 3 at 3.42 Å)", "Tl": "3 Tl at 2.97 Å, 1 Hg at 3.11 Å and 6 Y (3 at 3.18 and 3 at 3.79 Å)"}, "lowest_mixture_of_other_formulas": [{"formula": "Y3Hg5", "space_group": "Cmcm", "share_of_atoms": 0.533, "formation_energy_eV_per_atom": -0.542, "structure_is_from": "Alexandria"}, {"formula": "YTl3", "space_group": "Pm-3m", "share_of_atoms": 0.333, "formation_energy_eV_per_atom": -0.301, "structure_is_from": "the Materials Project"}, {"formula": "Y3Tl5", "space_group": "Cmcm", "share_of_atoms": 0.133, "formation_energy_eV_per_atom": -0.416, "structure_is_from": "the Materials Project"}], "energy_above_that_mixture_meV_per_atom": 14}, "structure": {"cell": {"a": 4.831, "c": 7.65}, "sites": [["Y", "2c", 0, 0, 0.2321], ["Hg", "2d", "1/3", "2/3", 0.0265], ["Tl", "2d", "1/3", "2/3", 0.433]], "relaxed_in": "r²SCAN", "before_relaxation": {"source": "a calculated one, made by putting other elements into a structure from the Materials Project or the Crystallography Open Database and relaxing it with the learned potential PET-OMat", "space_group": "P-3m1", "cell": {"a": 4.929, "c": 7.526}, "sites": [["Y", "2c", 0, 0, 0.2353], ["Hg", "2d", "1/3", "2/3", 0.0135], ["Tl", "2d", "1/3", "2/3", 0.4342]]}}, "notes_on_the_results": {"notes": ["DFT reaches this structure both by itself and after a learned potential has taken the relaxation's first steps. No distortion of lower symmetry was looked for, except any that an order of spins or orbitals brings, so the crystal may be unstable against one.", "The formation energy is relative to hcp Y (ferromagnetic in r²SCAN, unlike the real metal; the moments lower that metal by about 40 meV per Y atom), solid Hg and hcp Tl.", "No lower state came from starting with parallel spins.", "Its electrons could fill whole bands, but these overlap the next by at least 0.72 eV."]}, "run_times": {"relaxation_and_ground_state": ["Our DFT code, r²SCAN single point, 6 runs (6 atoms): from 4 s (243 k-points, light settings) to 7 s (700 k-points) on 4 vCPUs (AMD EPYC), summing to 32 s.", "Our DFT code, r²SCAN relaxation, 2 runs (6 atoms): 7 s (144 k-points, 5 steps) and 11 s (288 k-points, 8 steps) on 4 vCPUs (AMD EPYC).", "Our DFT code, r²SCAN single point with band energies (6 atoms, 320 k-points, bands at 190 k-points): 8 s on 4 vCPUs (AMD EPYC).", "Our DFT code, r²SCAN single point with density of states (6 atoms, 144 k-points, 1,152-point k-mesh for the density of states): 7 s on 4 vCPUs (AMD EPYC).", "Our DFT code, r²SCAN+SOC single point with density of states (6 atoms, 144 k-points, 1,152-point k-mesh for the density of states): 14 s on 16 vCPUs (Intel Xeon).", "Together these used 8.1 vCPU-minutes."]}}